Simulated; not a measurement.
{"formula": "Ag2TiI6O18", "space_group": "R-3", "property": "Bader charges", "method": {"name": "r²SCAN, with Bader's analysis of the density", "program": "our DFT code", "known_error": "In our tests on over 100 crystals, our DFT code's and VASP's mean charges of an element differed by 0.01 e in the median, and by about 0.3 e at most, in perchlorates, where our DFT code's match a calculation with all the electrons."}, "notes": ["Sites are numbered by element in the order of the structure's list, and are given only where an element's atoms differ by 0.05 e or more.", "A Bader charge is not an oxidation state: in a salt it's usually smaller, and in an alloy it also counts how the atoms share the space.", "Our own script averages the atoms' charges, and gives any maximum of the density on a bond between two like atoms of a non-metal or metalloid to those atoms.", "The values leave out spin–orbit coupling.", "The remaining notes are on the crystal's structure and ground state.", "r²SCAN puts Cu's and Ag's filled d levels too high, so such a compound's gap is typically 0.8 to 1.5 eV too narrow, and can close.", "With spin–orbit coupling a gap in r²SCAN is usually too narrow, so it needn't be nearer the real one than the gap without."], "structure": {"cell": {"a": 10.895, "c": 11.394}, "sites": [["Ag", "6c", 0, 0, 0.3159], ["Ti", "3a", 0, 0, 0], ["I", "18f", 0.005, 0.397, 0.7735], ["O", "18f", 0.0721, 0.5767, 0.3585], ["O", "18f", 0.0773, 0.5518, 0.112], ["O", "18f", 0.0818, 0.1675, 0.101]], "relaxed_in": "r²SCAN", "starting_structure": "a measured one from the Crystallography Open Database"}, "values": {"mean_charges_e": {"Ag": 0.79, "Ti": 2.39, "I": 2.7, "O": -1.12}, "charges_of_unlike_sites_e": {"O1": -1.1, "O2": -1.1, "O3": -1.16}, "mean_basin_volumes_Å3": {"Ag": 19.9, "Ti": 6.8, "I": 15.8, "O": 13.8}}, "ground_state": {"method": "r²SCAN", "program": "our DFT code", "energy_above_hull_meV_per_atom": 1, "magnetic_order": "none"}, "run_times": {"this_property": ["Our DFT code, r²SCAN single point with Bader charges (27 atoms, 5×5×5 k-mesh): 16 s on 16 vCPUs (AMD EPYC)."]}}